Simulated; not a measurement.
{"formula": "Al2TeS2", "space_group": "I4_1md", "property": "surface energy and band edges", "of": {"face": "(1 1 2)", "terminations": ["TeS0.5 (out of TeS), with Al at 0.12 Å beneath it as cut", "0.5 S (out of TeS), with Al at 1.44 Å beneath it as cut"]}, "method": {"name": "r²SCAN+rVV10 on a slab", "program": "dft"}, "notes": ["The cut shares one plane's atoms unevenly between the two sides, and a face that ends in a whole plane can have very different values.", "The cut breaks 7.1 Al–S (2.27 to 2.31 Å) bonds per nm², for the two new faces together.", "The slab's two sides differ, so its energy and stress are their means, and any pair of numbers is in the order of the terminations.", "The slab is bare and stoichiometric. A learned potential (PET-OMat) chose its cut.", "The values leave out spin–orbit coupling.", "The remaining notes are on the crystal's structure and ground state.", "The gap in r²SCAN+rVV10 is typically 20 to 30% too narrow, by our tests."], "caution": "Some of these results are doubtful; see the notes after them.", "structure": {"cell": {"a": 7.061, "c": 10.098}, "sites": [["Al", "8b", 0, 0.2178, 0], ["Te", "4a", 0, 0, 0.5903], ["S", "8b", 0, 0.2592, 0.2234]], "relaxed_in": "r²SCAN+rVV10", "starting_structure": "a calculated one, made by putting other elements into a structure from the Materials Project or the Crystallography Open Database and relaxing it with the learned potential PET-OMat", "slab": {"atoms": 50, "thickness_A": 17.8, "surface_cell": {"a": 7.1, "b": 9.99, "gamma": 90.0}}}, "values": {"mean_surface_energy_J_per_m2": null, "ionisation_energy_eV": null, "electron_affinity_eV": null}, "ground_state": {"method": "r²SCAN+rVV10", "program": "dft", "energy_above_hull_meV_per_atom": 0, "magnetic_order": "none"}, "notes_on_the_results": {"notes": ["As cut, the slab has an electric field inside, from a polar cut or from charge that passes between its sides, and it wasn't relaxed. Another termination of this face needn't have one. Such a field tilts a slab's levels, and makes its energy depend on its thickness. So its figures are unreliable, and none is given as a value."], "on_the_method": {"known_error": "None applies, since it gives no value."}}, "run_times": {"this_property": ["The learned potential PET-OMat, first guess at the structure, which DFT may not use (10 atoms): 9 s on 4 vCPUs (AMD EPYC).", "The learned potential PET-OMat, screening and relaxations of candidate slabs, 4 runs (at most 128 atoms): from 98 s (1 face) to 11 min (12 faces) on 16 vCPUs (AMD EPYC), summing to 17 min.", "r²SCAN+rVV10 relaxation in a fixed cell, 4 runs (cell with vacuum): from 21 s (30 atoms, 9 k-points, 6 steps) to 37 s (50 atoms, 9 k-points, 6 steps) on 16 vCPUs (AMD EPYC), summing to 2.0 min.", "r²SCAN+rVV10 single point, 14 runs: from 14 s (30 atoms, 9 k-points, cell with vacuum) to 4.2 min (80 atoms, 40 k-points, cell with vacuum) on 16 vCPUs (AMD EPYC), summing to 12 min.", "r²SCAN+rVV10 single point, 7 runs: from 10 s (10 atoms, 45 k-points) to 32 s (30 atoms, 4 k-points, cell with vacuum) on 4 vCPUs (AMD EPYC), summing to 2.1 min.", "r²SCAN+rVV10 single point with band energies, 2 runs (50 atoms, cell with vacuum): 49 s (9 k-points, bands at 20 k-points) and 50 s (6 k-points, bands at 14 k-points) on 16 vCPUs (AMD EPYC).", "r²SCAN+rVV10 single point with band energies (10 atoms, 3×3×3 k-mesh, bands at 1 k-point): 7 s on 4 vCPUs (AMD EPYC).", "HSE06 single point with band energies (10 atoms, 3×3×3 k-mesh, bands at 3 k-points): 12 s on 16 vCPUs (AMD EPYC).", "HSE06 single point, 2 runs (30 atoms, 4 k-points, cell with vacuum): 32 to 39 s each on 16 vCPUs (AMD EPYC).", "Together these used 9.4 vCPU-hours.", "These runs were for 6 cuts of its faces together."]}}